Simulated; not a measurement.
{"formula": "SrMg2TcN4", "space_group": "Pmn2_1", "property": "relaxed structure and formation energy", "method": {"name": "r²SCAN", "program": "dft", "known_error": "On compounds other than oxides and halides in our tests, it missed measured formation enthalpies by 0.06 eV per atom and volumes by 1.6% on average. Its competing phases and elements may have used any of our builds. Put on one zero, their energies agreed within 0.13 meV per atom in nine of ten, but about one magnetic run in fifty ended in another state."}, "notes": ["A learned potential took the relaxation's first steps, and DFT finished it. No distortion of lower symmetry was looked for, except any that an order of spins or orbitals brings, so the crystal may be unstable against one.", "The hull is built from a list of measured and predicted phases of these elements, in the same method. Most of those were relaxed by a learned potential and then loosely by DFT, which in a few left the potential's cell as it was.", "In our tests the cohesive energies of 22 transition metals missed by 0.4 eV per atom on average, and a compound carries its elements' errors in proportion.", "The density takes Tc's mass number as 98.", "A label such as N1 counts that element's sites, in the structure's order.", "The formation energy is relative to fcc Sr (ferromagnetic in r²SCAN, unlike the real metal; the moments lower that metal by about 8 meV per Sr atom), hcp Mg, hcp Tc and N₂ molecules.", "Our list of phases has no other structure of this formula, so none was compared.", "Technetium has no stable isotope, so this crystal is radioactive.", "Its gap is called direct or indirect in the zone of the magnetic cell, which is twice as large as the crystal's primitive cell and folds its bands.", "r²SCAN can choose the wrong magnetic order, or give one to a crystal that really has none."], "caution": "Some of these results are doubtful; see the notes after them.", "structure": {"cell": {"a": 7.441, "b": 5.71, "c": 5.476}, "sites": [["Sr", "2a", 0, 0.1832, 0], ["Mg", "4b", 0.2466, 0.3246, 0.4847], ["Tc", "2a", 0, 0.8027, 0.4752], ["N", "2a", 0, 0.1293, 0.521], ["N", "2a", 0, 0.7597, 0.1399], ["N", "4b", 0.1989, 0.6624, 0.6118]], "relaxed_in": "r²SCAN", "before_relaxation": {"source": "a calculated one from the Alexandria database", "space_group": "Pmn2_1", "cell": {"a": 7.438, "b": 5.807, "c": 5.54}, "sites": [["Sr", "2a", 0, 0.1743, 0], ["Mg", "4b", 0.2462, 0.3285, 0.485], ["Tc", "2a", 0, 0.8044, 0.4759], ["N", "2a", 0, 0.129, 0.5225], ["N", "2a", 0, 0.7588, 0.1417], ["N", "4b", 0.2007, 0.664, 0.6124]]}}, "values": {"formation_energy_eV_per_atom": -0.762, "energy_above_hull_meV_per_atom": 23, "cohesive_energy_eV_per_atom": 4.59, "band_gap_eV": 0.31, "gap_is_direct": false, "least_direct_gap_eV": 0.33, "density_g_per_cm3": 4.14, "volume_Å3_per_atom": 14.54, "magnetic_order": "antiferromagnetic", "kind_of_order_is_decided_in_this_method": true, "net_moment_μB_per_formula_unit": 0.0, "dimensions_of_bonding": 3, "is_polar": true, "nearest_neighbours_Å": {"Tc–N": 1.84, "Mg–N": 2.08, "Sr–N": 2.48}, "neighbours": {"Sr": "5 N at 2.48 to 2.87 Å [distorted SrN₅ trigonal bipyramid; 1 more N at 3.38 Å]", "Mg": "4 N (2 at 2.08, 1 at 2.12 and 1 at 2.16 Å) [MgN₄ tetrahedron, angles 103 to 127°]", "Tc": "4 N (2 at 1.84, 1 at 1.85 and 1 at 1.88 Å) [TcN₄ tetrahedron, angles 105 to 112°]", "N1": "1 Tc at 1.88 Å, 2 Mg at 2.16 Å and 2 Sr at 2.64 and 2.87 Å", "N2": "1 Tc at 1.85 Å, 2 Mg at 2.12 Å and 1 Sr at 2.54 Å", "N3": "1 Tc at 1.84 Å, 2 Mg at 2.08 Å and 1 Sr at 2.48 Å"}, "shortest_distances_of_other_pairs_Å": {"Mg–Tc": 3.29, "Sr–Mg": 3.33, "Sr–Tc": 3.39, "Mg–Mg": 3.39}, "lowest_mixture_of_other_formulas": [{"formula": "Mg2TcN3", "space_group": "P-1", "share_of_atoms": 0.45, "formation_energy_eV_per_atom": -0.711, "structure_is_by_analogy": true}, {"formula": "Sr5Tc2N7", "space_group": "P-1", "share_of_atoms": 0.35, "formation_energy_eV_per_atom": -0.889, "structure_is_by_analogy": true}, {"formula": "Mg3N2", "space_group": "Ia-3", "share_of_atoms": 0.167, "formation_energy_eV_per_atom": -0.922, "structure_is_from": "the Materials Project"}, {"formula": "N2", "space_group": "Pa-3", "share_of_atoms": 0.033, "formation_energy_eV_per_atom": -0.016, "structure_is_from": "the Materials Project"}], "energy_above_that_mixture_meV_per_atom": 23}, "notes_on_the_results": {"notes": ["Through its 5 N, Sr shares edges with 2 Mg and 1 Tc, and corners with 2 Sr (Sr–N–Sr 167°), 6 Mg and 3 Tc. Through its 4 N, Mg shares an edge with 1 Sr, and corners with 3 Sr, 4 Mg (Mg–N–Mg 109 to 125°) and 4 Tc. Through its 4 N, Tc shares an edge with 1 Sr, and corners with 3 Sr and 8 Mg.", "Without a U, the gap in r²SCAN of a compound with moments on an open d shell can be several times too narrow."]}, "run_times": {"relaxation_and_ground_state": ["The learned potential PET-MAD, first guess at the structure, which DFT may not use (16 atoms): 13 s on 4 vCPUs (Intel Xeon).", "r²SCAN single point, 2 runs (16 atoms): 30 s (36 k-points, spin-polarised) and 32 s (200 k-points, light settings) on 4 vCPUs (Intel Xeon).", "r²SCAN single point, 17 runs (spin-polarised): from 15 s (16 atoms, 240 k-points, light settings) to 2.3 min (32 atoms, 200 k-points) on 16 vCPUs (Intel Xeon), summing to 11 min.", "r²SCAN relaxation (16 atoms, 160 k-points, spin-polarised, 6 steps): 55 s on 16 vCPUs (Intel Xeon).", "r²SCAN single point with band energies, 3 runs (32 atoms, 200 k-points, spin-polarised): from 2.1 min (bands at 60 k-points) to 9.1 min (bands at 45 k-points) on 16 vCPUs (Intel Xeon), summing to 14 min.", "Together these used 7.2 vCPU-hours."]}}